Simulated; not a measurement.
{"formula": "AlP", "space_group": "F-43m", "property": "relaxed structure and ground state", "method": {"name": "HSEsol", "program": "dft", "in_general": "The crystal is relaxed with density functional theory in a plane-wave PAW code, using HSEsol, a hybrid of PBEsol with a quarter of exact exchange at short range, with spin. DFT starts from a learned potential's guess (PET-MAD or PET-OMat) where that lies near the starting structure, and from the starting structure too where the guess goes far. A few collinear magnetic orders are tried wherever a moment survives, and the relaxation keeps the starting symmetry unless such an order lowers it. All this is at 0 K, for perfectly ordered crystals, without zero-point energy, spin–orbit coupling, a Hubbard U or long-range dispersion forces. Here r²SCAN relaxes each crystal first and searches its magnetic orders. HSEsol then relaxes it again on a coarser k-mesh, and its energy is corrected to the usual mesh by the change that r²SCAN shows between the two. In HSE06, where we tested it, that leaves an error of about 2 meV per atom in an insulator, and up to 20 in a metal. Where both functionals give a crystal no moments and a gap of over 0.15 eV, and r²SCAN shows that the coarser mesh displaces its structure, that is corrected in the same way.", "caveats": ["HSEsol keeps HSE06's screening length, which HSE06's authors chose partly by its agreement with 13 solids' measured band gaps, and this crystal may have been among them."]}, "structure": {"cell": {"a": 5.454}, "sites": [["Al", "4a", 0, 0, 0], ["P", "4c", 0.25, 0.25, 0.25]], "relaxed_in": "HSEsol", "starting_structure": "a measured one from the Crystallography Open Database", "before_relaxation": {"space_group": "F-43m", "cell": {"a": 5.451}, "sites": [["Al", "4a", 0, 0, 0], ["P", "4c", 0.25, 0.25, 0.25]]}}, "values": {"volume_Å3_per_atom": 20.28, "density_g_per_cm3": 2.37, "formation_energy_eV_per_atom": -0.709, "band_gap_eV": 2.17, "least_direct_gap_eV": 4.19, "magnetic_order": "none"}, "measured": ["Measured at an unlisted temperature: a = 5.451 Å (Wyckoff, Crystal Structures, volume 1, 1963; COD 9008831). That cell is probably in the old kX units, and so may be 0.2% too short. The relaxed volume is 0.2% larger."], "notes_on_the_results": {"notes": ["Relaxed AlP: space group F-43m, 2 atoms in the primitive cell, 20.28 Å³ per atom, 2.37 g/cm³", "Neighbours: Al has 4 P at 2.36 Å [AlP₄ tetrahedron]. P has 4 Al at 2.36 Å. The shortest Al–Al distance is 3.86 Å.", "Formation energy: −0.709 eV per atom, from fcc Al (space group Fm-3m) and black P (space group Cmce; measured enthalpies start from red P or else from white P, which lies higher).", "Magnetism: no moments.", "r²SCAN had relaxed the crystal to 20.56 Å³ per atom.", "Band gap (HSEsol): 2.17 eV, indirect, from Γ to X. The least direct gap is 4.19 eV, at Γ. On this structure r²SCAN's gap is 1.90 eV, and its least direct gap is 4.03 eV."]}, "run_times": {"this_calculation": ["The learned potential PET-MAD, first guess at the structure, which DFT may not use (2 atoms): 13 s on 4 vCPUs (AMD EPYC).", "r²SCAN single point, 4 runs (2 atoms): from 2 s (1,024 k-points) to 5 s (6×6×6 k-mesh, spin-polarised) on 4 vCPUs (Intel Xeon), summing to 12 s.", "r²SCAN relaxation (2 atoms, 6×6×6 k-mesh, 4 steps): 4 s on 4 vCPUs (Intel Xeon).", "HSEsol relaxation (2 atoms, 5×5×5 k-mesh, 4 steps): 6 s on 16 vCPUs (Intel Xeon).", "r²SCAN single point with band energies, 4 runs (2 atoms, 6×6×6 k-mesh): from 1 s (bands at 27 k-points) to 3 s (bands at 68 k-points) on 4 vCPUs (Intel Xeon), summing to 6 s.", "HSEsol single point with band energies (2 atoms, 6×6×6 k-mesh, bands at 2 k-points): 3 s on 16 vCPUs (Intel Xeon).", "Together these used 4.7 vCPU-minutes."]}}